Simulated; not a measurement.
{"material": "amorphous Zr₆₃Si₂₃Ba₁₄ oxide", "family": "amorphous high-κ oxides", "design": {"base": "Zr", "second": "Ba", "second_percent": 14, "third": "Si", "third_percent": 23, "fourth": null, "fourth_percent": 0, "nitrogen": 0}, "nominal_atomic_percent": {"Ba": 4.9, "O": 65.03, "Si": 8.04, "Zr": 22.03}, "method": "One cell of this glass, which learned potentials quenched from the melt and DFT then relaxed. One cell's values scatter about the glass's. Springs kept the hot anions from pairing. So fast a quench leaves more disorder than a real glass has, and the composition may really crystallise or unmix. VASP then calculated the cells in r²SCAN+rVV10 at one k-point, without spin. A cell counts as relaxed if no force is over 0.15 eV/Å. A learned potential proposes how the ions follow a strain or a field, and directions in which it slides are pinned. That can leave one cell's modulus a fifth too high. The moduli are Voigt's averages, an upper bound. Neighbours are counted within 1.32 times the cation's usual distance to its three nearest anions, and their means are over the cations. The mean bond length averages each kind of bond's median. The formation energy is from the elements' crystals and molecules, whose runs had their own cutoff and k-meshes, with no correction. The electrons' responses are plain r²SCAN's. The spectrum is of independent electrons on a finer mesh, with the empty bands raised by HSE06's shift. Tauc's line is fitted where α is 30,000 to 200,000 per cm, and no gap is given where it ends well below the cells' lowest transitions. The index is at 633 nm, from ε∞ in a finite field, with that spectrum's dispersion.", "check_against_measurements": {"summary": "Against measurements on dense films and bulk glasses of oxides and oxynitrides, this method's mean error, and its root-mean-square error in a change, were: density 1% low and 5% (45 cases); Young's modulus 18% low and 21% (29 cases); index 1% high and 3% (34 cases); dielectric constant κ 3% low and 37% (76 cases); Tauc gap 13% low and 23% (31 cases, and 1 with no value). Over amorphous materials of all sorts, they were 1% high and 2% for 50 bond lengths, and 1% high and 13% for 53 coordination numbers. No formation energy or thermal conductivity was compared.", "properties": {"density": {"bar": "met", "least_change_taken_as_resolved": "12%"}, "Young's modulus": {"bar": "missed, with an error in a change of 21% (23% among films), against a bar of 11% and 64% for predicting no change", "least_change_taken_as_resolved": "26%"}, "refractive index": {"bar": "missed, with an error in a change of 4.1% among films, against a bar of 3.5% and 19% for predicting no change", "least_change_taken_as_resolved": "7%"}, "dielectric constant κ": {"bar": "missed, with an error in a change of 37% (45% among films), against a bar of 15% and 90% for predicting no change", "least_change_taken_as_resolved": "57%"}, "Tauc gap": {"bar": "missed, with an error in a change of 23%, against a bar of 9% and 39% for predicting no change", "least_change_taken_as_resolved": "26%"}, "mean bond length": {"bar": "missed, with an error in a change of 2.7% among films, against a bar of 2% and 22% for predicting no change", "least_change_taken_as_resolved": "4%"}, "mean coordination number": {"bar": "missed, with an error in a change of 13% (15% among films), against a bar of 10% and 69% for predicting no change", "least_change_taken_as_resolved": "17%"}}}, "known_limit": "In the comparison with measurements, five of nine films with much La or Zr had a calculated κ of 1.6 to 1.8 times the measured one, though two of LaLuO₃ had a third too little. So a rise in κ that comes from adding either may not be real.", "atoms_in_the_cell": {"Ba": 5, "O": 65, "Si": 8, "Zr": 22}, "density_g_per_cm3": 4.492, "youngs_modulus_gpa": 78.636, "mean_coordination": 5.714, "mean_bond_length_angstrom": 2.166, "formation_energy_ev_per_atom": -3.43, "static_dielectric_constant": 14.229, "refractive_index": 1.914, "tauc_gap_ev": 5.337, "bulk_modulus_gpa": 54.412, "shear_modulus_gpa": 31.226, "electronic_dielectric_constant": 3.56, "hse06_gap_between_levels_at_gamma_ev": 5.031, "failures": [], "structure_from_the_learned_potential": {"cubic_cell_side_angstrom": 11.381, "positions_angstrom": {"Ba": [[2.648, 4.318, 2.098], [7.738, 10.261, 1.48], [2.975, 3.715, 8.03], [6.42, 4.399, 2.249], [8.602, 8.317, 8.966]], "O": [[2.413, 10.313, 8.388], [1.855, 1.591, 1.615], [10.16, 6.013, 9.392], [5.104, 5.942, 0.312], [8.092, 10.572, 5.526], [9.472, 8.961, 0.108], [0.047, 5.141, 0.965], [2.059, 10.928, 4.961], [7.552, 5.806, 9.736], [4.104, 2.618, 0.544], [8.991, 3.706, 1.791], [5.53, 9.122, 0.879], [5.929, 8.018, 9.42], [5.358, 0.356, 0.021], [11.065, 2.5, 0.315], [0.606, 4.062, 3.825], [9.979, 6.383, 3.585], [6.894, 1.993, 3.484], [2.949, 11.036, 10.877], [10.806, 5.06, 5.991], [3.365, 8.904, 6.035], [6.94, 6.391, 4.621], [9.258, 7.717, 5.76], [1.168, 1.015, 9.235], [4.425, 3.224, 3.55], [6.981, 2.963, 0.052], [0.728, 8.303, 5.426], [1.918, 6.67, 3.782], [5.122, 4.013, 9.392], [4.292, 0.286, 3.031], [4.849, 6.476, 2.924], [4.404, 2.151, 6.352], [1.739, 5.518, 9.99], [5.566, 8.615, 4.256], [4.051, 6.546, 8.421], [3.057, 8.847, 2.709], [4.383, 6.638, 5.595], [5.016, 10.156, 8.254], [10.881, 10.313, 3.931], [8.492, 5.093, 7.449], [0.142, 11.305, 6.722], [3.834, 1.213, 8.962], [6.72, 8.077, 6.856], [6.569, 1.198, 9.014], [5.02, 11.098, 5.521], [8.971, 0.814, 10.18], [0.394, 8.296, 2.283], [9.281, 3.77, 9.888], [9.476, 1.108, 5.07], [0.6, 2.557, 6.012], [9.342, 1.627, 7.426], [0.015, 11.249, 0.895], [0.7, 8.546, 10.278], [3.663, 8.295, 10.646], [0.381, 3.489, 8.724], [6.957, 1.362, 6.283], [8.629, 8.789, 3.398], [11.029, 1.666, 2.92], [8.773, 1.126, 1.649], [1.97, 4.895, 5.966], [7.199, 10.269, 10.156], [2.387, 6.913, 1.22], [8.221, 10.913, 7.871], [8.941, 4.019, 4.273], [1.733, 7.717, 7.64]], "Si": [[8.417, 0.585, 6.437], [2.546, 0.218, 9.38], [1.883, 7.69, 2.544], [0.611, 4.122, 5.457], [0.26, 1.388, 1.383], [8.83, 5.092, 9.033], [7.807, 0.146, 9.315], [5.42, 6.943, 4.369]], "Zr": [[10.459, 8.331, 4.101], [5.182, 1.733, 4.466], [5.557, 5.964, 9.778], [5.461, 2.309, 10.43], [11.218, 1.782, 7.852], [2.155, 7.407, 9.588], [3.667, 0.792, 1.133], [5.304, 0.688, 7.341], [11.25, 9.308, 0.489], [8.925, 2.375, 0.089], [5.152, 9.855, 10.365], [3.829, 10.071, 4.333], [8.845, 2.123, 3.407], [0.116, 0.539, 4.686], [10.473, 4.763, 2.641], [4.947, 8.229, 7.514], [7.563, 8.785, 5.106], [2.294, 6.889, 5.782], [8.935, 5.61, 5.538], [11.341, 4.62, 10.332], [4.348, 7.593, 1.18], [1.513, 9.77, 6.686]]}}, "structure_relaxed_by_dft": {"cubic_cell_side_angstrom": 11.353, "positions_angstrom": {"Ba": [[2.7, 4.301, 2.215], [7.689, 10.271, 1.523], [2.977, 3.681, 7.972], [6.466, 4.39, 2.217], [8.612, 8.304, 8.95]], "O": [[2.413, 10.221, 8.426], [1.909, 1.625, 1.603], [10.157, 5.992, 9.343], [5.161, 5.956, 0.319], [8.021, 10.608, 5.412], [9.418, 8.959, 0.139], [0.088, 5.14, 0.967], [2.038, 10.913, 4.988], [7.558, 5.794, 9.742], [4.179, 2.646, 0.612], [9.03, 3.672, 1.715], [5.501, 9.123, 0.916], [5.94, 8.024, 9.406], [5.376, 0.383, 0.018], [11.1, 2.507, 0.276], [0.564, 4.022, 3.848], [9.941, 6.371, 3.598], [6.924, 1.832, 3.343], [2.982, 10.985, 10.9], [10.692, 5.004, 5.991], [3.32, 8.863, 6.052], [6.889, 6.34, 4.613], [9.194, 7.724, 5.748], [1.128, 0.93, 9.271], [4.556, 3.238, 3.627], [7.032, 2.94, 0.014], [0.696, 8.302, 5.415], [1.866, 6.629, 3.791], [5.106, 4.028, 9.362], [4.304, 0.273, 3.068], [4.797, 6.405, 2.923], [4.338, 2.072, 6.347], [1.753, 5.514, 9.951], [5.507, 8.556, 4.255], [4.014, 6.594, 8.404], [3.019, 8.818, 2.737], [4.331, 6.588, 5.595], [5.002, 10.149, 8.265], [10.837, 10.309, 3.904], [8.407, 5.115, 7.419], [0.098, 11.27, 6.741], [3.808, 1.194, 8.977], [6.695, 8.06, 6.842], [6.587, 1.26, 8.975], [5.037, 11.008, 5.552], [9.084, 0.824, 9.991], [0.361, 8.265, 2.288], [9.292, 3.737, 9.785], [9.456, 1.137, 5.009], [0.553, 2.517, 6.052], [9.259, 1.677, 7.341], [0.079, 11.234, 0.872], [0.668, 8.52, 10.259], [3.668, 8.271, 10.637], [0.433, 3.436, 8.72], [6.894, 1.439, 6.164], [8.554, 8.743, 3.379], [11.053, 1.659, 2.894], [8.856, 1.092, 1.551], [1.898, 4.875, 5.981], [7.215, 10.304, 10.118], [2.38, 6.882, 1.23], [8.117, 10.923, 7.755], [8.84, 4.016, 4.19], [1.62, 7.702, 7.629]], "Si": [[8.36, 0.647, 6.333], [2.533, 0.176, 9.405], [1.851, 7.658, 2.55], [0.544, 4.077, 5.486], [0.318, 1.401, 1.358], [8.816, 5.085, 8.986], [7.817, 0.183, 9.232], [5.365, 6.882, 4.369]], "Zr": [[10.4, 8.33, 4.099], [5.271, 1.685, 4.482], [5.56, 5.973, 9.749], [5.463, 2.338, 10.413], [11.113, 1.733, 7.931], [2.145, 7.409, 9.563], [3.716, 0.801, 1.168], [5.294, 0.685, 7.349], [11.21, 9.298, 0.5], [8.968, 2.35, 0.016], [5.158, 9.836, 10.365], [3.803, 10.036, 4.351], [8.853, 2.115, 3.316], [0.127, 0.557, 4.689], [10.464, 4.771, 2.622], [4.92, 8.244, 7.498], [7.502, 8.794, 5.092], [2.238, 6.863, 5.795], [8.841, 5.602, 5.492], [11.35, 4.606, 10.304], [4.335, 7.568, 1.195], [1.467, 9.737, 6.714]]}}, "run_times": ["melt and quench on the learned potential PET-MAD-S 1.6 (with VASP's single points, to correct its pressure), 6 runs (100 atoms): 3,883 to 5,803 s each on 4 vCPUs (AMD EPYC, Intel Xeon).", "r²SCAN+rVV10 relaxation in VASP, 6 runs (100 atoms): 286 to 2,163 s each on 16 vCPUs (AMD EPYC, Intel Xeon).", "r²SCAN response to a field in VASP, 4 runs (100 atoms): 1,108 to 2,619 s each on 16 vCPUs (AMD EPYC, Intel Xeon).", "r²SCAN+rVV10 force constants in VASP, 4 runs (100 atoms): 503 to 1,012 s each on 16 vCPUs (AMD EPYC, Intel Xeon).", "r²SCAN+rVV10 elastic constants in VASP, 6 runs (100 atoms): 824 to 1,420 s each on 16 vCPUs (AMD EPYC, Intel Xeon).", "HSE06 levels in VASP, 4 runs (100 atoms): 339 to 445 s each on 16 vCPUs (AMD EPYC).", "r²SCAN optical spectrum in VASP, 4 runs (100 atoms): 784 to 2,139 s each on 16 vCPUs (AMD EPYC, Intel Xeon)."]}